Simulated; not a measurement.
{"material": "Au₃Cu on AlAs(110)", "family": "metallic compounds on III–V and II–VI semiconductors", "design": {"semiconductor": "AlAs", "face": "(110)", "contact": "Au3Cu"}, "name": "Au₃Cu on AlAs(110)", "semiconductor": "AlAs", "semiconductor_face": "(110)", "contact": "Au3Cu", "contact_structure": "relaxed from COD 1510492", "contact_space_group": "Pm-3m", "spin": "none, so any magnetic order is left out", "terminating_element": null, "segregated_element": null, "method": "Periodic cells of alternating semiconductor and contact, each with two interfaces and its own orientation of the contact, which takes the strain. The learned potential PET-MAD chose each cell's endings and arrangement. Our DFT code then relaxed all but the semiconductor's middle in r²SCAN (PAW, 480 eV). A barrier joins r²SCAN's Fermi level to the bulk's HSE06 band edges through the electrostatic potential in that middle, with spin–orbit coupling in the valence edge. It and the interface energy are means of the cell's two interfaces. The interface energy is against the bulk semiconductor and the strained contact, whose strain energy is the learned potential's, at the chemical potentials given, which are in the middle of any range that is left free, and against the pure element for any added atoms. That with no reservoir has each cell at the potentials that favour it least, of those that the two crystals allow. A relaxation has settled once its forces are under 0.12 eV/Å and the next step promises under 0.03 eV, or once they are under 0.35 eV/Å and two steps have gained under 0.03 eV.", "check_against_measurements": {"summary": "This method failed its comparison with measurements on such contacts. Against 47 published barriers of cleanly laid contacts on III–V crystals, nearly all pure metals and two on an antimony-covered face, it was 0.30 eV off (root mean square), and 0.19 eV too low on average. The difference between two contacts on one crystal was 0.22 eV off, which is worse than the 0.17 eV of predicting none, though the difference between two semiconductors under one metal did beat that. These compounds, the ordered alloys and interface energies are unchecked. So these values are this method's, and aren't known to be a real contact's.", "properties": {}}, "notes": ["arsenic's chemical potential is against its layers as r²SCAN relaxed them, which lie much further apart than in grey arsenic", "every interface is clean and at 0 K; the search lets the outer 3 to 4 Å of each crystal mix, which for a reactive metal can take up most or all of the contact, as that may be only 11 Å thick", "the search is short and can miss the lowest arrangement, and the barriers have no image lowering or band bending", "the k-mesh is shifted to leave out the zone's centre, so states at a band's very edge aren't sampled; a negative barrier means that the Fermi level lies in the band, and its size is rough", "VASP supplied the band edges' small steps from the k-mesh to the true extrema, and the spin–orbit shift"], "caution": "Some of these results are doubtful; see the notes after them.", "electron_barrier_eV": 1.14, "hole_barrier_eV": 0.86, "hse06_band_gap_eV": 1.99, "interface_energy_J_per_m2": 0.58, "interface_energy_with_no_reservoir_J_per_m2": 0.95, "values_are": "means over the cells", "cells_without_a_result": 0, "barrier_standard_error_eV": 0.08, "barrier_standard_error_is": "from the 0.14 eV by which such a contact's cells usually scatter", "chemical_potentials_against_the_elements_eV": {"Al": -0.63, "As": -0.63, "Au": -0.01, "Cu": -0.05}, "cells": [{"contact_face": "(110)", "contact_strains_percent": [0.1, 0.1], "area_angstrom2": 45.6, "formula": "Al30As26Au28Cu9", "electron_barrier_eV": 1.19, "hole_barrier_eV": 0.8, "interface_energy_J_per_m2": 0.4, "rough_electron_barriers_at_the_semiconductors_upper_and_lower_faces_from_the_field_in_its_middle_eV": [1.32, 1.07], "k_mesh": [4, 4, 1], "largest_force_eV_per_angstrom": 0.062, "relaxation_settled": true, "thickest_mixed_layer_angstrom": 0.1, "contact_atoms": 37, "contact_atoms_over_3.6_angstrom_from_the_semiconductors": 22, "structure_from_the_learned_potential": {"lattice_angstrom": [[4.014, 5.676, 0.0], [-4.014, 5.676, 0.0], [-0.019, -2.813, 41.254]], "species": ["Au", "Au", "Au", "Au", "Cu", "Cu", "Au", "Au", "Au", "Au", "Au", "Au", "Al", "Al", "Cu", "Al", "Al", "As", "As", "As", "As", "Al", "Al", "Al", "Al", "As", "As", "Al", "As", "Al", "As", "Al", "As", "Al", "As", "Al", "As", "Al", "As", "Al", "As", "Al", "As", "Al", "As", "Al", "As", "Al", "As", "Al", "As", "Al", "As", "Al", "As", "As", "As", "Al", "Al", "Al", "Al", "As", "As", "As", "As", "Al", "Al", "Al", "Al", "Au", "Au", "Au", "Au", "Au", "Au", "Cu", "Cu", "Au", "Au", "Au", "Au", "Cu", "Cu", "Au", "Au", "Au", "Au", "Au", "Au", "Cu", "Cu", "Au", "Au"], "cartesian_positions_angstrom": [[-1.984, 3.981, -17.918], [1.996, 3.982, -17.916], [2.033, 6.855, -17.731], [-2.022, 6.854, -17.73], [0.006, 5.463, -16.531], [0.003, 11.204, -16.49], [0.006, 8.28, -16.409], [0.004, 2.648, -16.284], [-2.0, 4.386, -15.098], [2.008, 4.386, -15.095], [2.133, 7.182, -14.442], [-2.125, 7.182, -14.445], [0.004, 5.801, -13.983], [0.004, 11.279, -13.868], [0.004, 8.578, -13.84], [2.043, 8.445, -12.198], [-2.03, 8.446, -12.202], [0.008, 4.254, -12.037], [0.01, 9.909, -11.82], [-1.997, 7.095, -10.096], [2.005, 7.094, -10.094], [0.004, 5.659, -10.027], [0.004, 11.407, -9.896], [-2.008, 8.499, -8.051], [2.013, 8.499, -8.051], [0.003, 4.248, -8.026], [0.003, 9.908, -7.988], [0.0, 0.0, -6.021], [-2.007, 7.095, -6.021], [0.0, 5.676, -6.021], [2.007, 7.095, -6.021], [2.007, 2.838, -4.014], [0.0, 9.934, -4.014], [2.007, 8.514, -4.014], [0.0, 4.257, -4.014], [0.0, 0.0, -2.007], [-2.007, 7.095, -2.007], [0.0, 5.676, -2.007], [2.007, 7.095, -2.007], [-2.007, 8.514, 0.0], [0.0, 9.934, 0.0], [-2.007, 2.838, 0.0], [0.0, 4.257, 0.0], [0.0, 0.0, 2.007], [-2.007, 7.095, 2.007], [0.0, 5.676, 2.007], [2.007, 7.095, 2.007], [2.007, 2.838, 4.014], [0.0, 9.934, 4.014], [-2.007, 2.838, 4.014], [0.0, 4.257, 4.014], [0.0, 0.0, 6.021], [-2.007, 7.095, 6.021], [0.0, 5.676, 6.021], [2.007, 7.095, 6.021], [-0.002, 4.242, 8.006], [-0.002, 9.919, 8.007], [-2.009, 8.5, 8.053], [2.004, 8.5, 8.053], [-0.004, 5.68, 9.982], [-0.004, 11.356, 9.983], [-2.011, 7.092, 10.088], [2.003, 7.091, 10.088], [-0.008, 4.223, 11.947], [-0.007, 9.902, 11.949], [-2.015, 8.457, 12.188], [1.998, 8.456, 12.188], [-0.016, 5.758, 13.86], [-0.015, 11.437, 13.863], [1.991, 7.246, 14.398], [-2.019, 7.246, 14.398], [1.993, 4.42, 14.987], [-2.019, 4.42, 14.988], [-0.012, 2.667, 16.148], [-0.012, 8.347, 16.151], [-0.013, 5.528, 16.403], [-0.013, 11.199, 16.403], [-2.02, 6.896, 17.588], [1.994, 6.896, 17.588], [-2.017, 4.006, 17.784], [1.992, 4.006, 17.783], [-0.014, 8.337, 19.122], [-0.014, 2.662, 19.124], [-0.012, 11.201, 19.132], [-0.012, 5.522, 19.137], [1.991, 6.962, 20.507], [-2.025, 4.122, 20.607], [-2.018, 6.962, 20.508], [2.0, 4.122, 20.606], [-0.014, 5.493, 22.008], [-0.014, 11.173, 21.994], [-0.012, 8.346, 21.995], [-0.012, 2.688, 21.978]]}, "structure_relaxed_in_r2scan": {"lattice_angstrom": [[4.014, 5.676, 0.0], [-4.014, 5.676, 0.0], [-0.014, -2.849, 41.225]], "species": ["Au", "Au", "Au", "Au", "Cu", "Cu", "Au", "Au", "Au", "Au", "Au", "Au", "Al", "Al", "Cu", "Al", "Al", "As", "As", "As", "As", "Al", "Al", "Al", "Al", "As", "As", "Al", "As", "Al", "As", "Al", "As", "Al", "As", "Al", "As", "Al", "As", "Al", "As", "Al", "As", "Al", "As", "Al", "As", "Al", "As", "Al", "As", "Al", "As", "Al", "As", "As", "As", "Al", "Al", "Al", "Al", "As", "As", "As", "As", "Al", "Al", "Al", "Al", "Au", "Au", "Au", "Au", "Au", "Au", "Cu", "Cu", "Au", "Au", "Au", "Au", "Cu", "Cu", "Au", "Au", "Au", "Au", "Au", "Au", "Cu", "Cu", "Au", "Au"], "cartesian_positions_angstrom": [[-1.972, 3.983, -17.94], [1.985, 3.983, -17.939], [2.033, 6.851, -17.674], [-2.021, 6.851, -17.674], [0.006, 5.478, -16.546], [0.006, 11.232, -16.484], [0.006, 8.322, -16.481], [0.006, 2.656, -16.302], [-2.006, 4.362, -15.138], [2.018, 4.362, -15.137], [2.118, 7.18, -14.41], [-2.107, 7.18, -14.409], [0.006, 5.687, -13.993], [0.006, 11.253, -13.878], [0.006, 8.573, -13.896], [2.047, 8.447, -12.191], [-2.038, 8.448, -12.191], [0.005, 4.249, -12.004], [0.005, 9.89, -11.839], [-1.996, 7.1, -10.084], [2.003, 7.1, -10.083], [0.004, 5.661, -10.009], [0.004, 11.402, -9.91], [-2.009, 8.502, -8.049], [2.013, 8.502, -8.049], [0.002, 4.249, -8.014], [0.002, 9.913, -7.991], [0.0, 0.0, -6.021], [-2.007, 7.095, -6.021], [0.0, 5.676, -6.021], [2.007, 7.095, -6.021], [2.007, 2.838, -4.014], [0.0, 9.934, -4.014], [2.007, 8.514, -4.014], [0.0, 4.257, -4.014], [0.0, 0.0, -2.007], [-2.007, 7.095, -2.007], [0.0, 5.676, -2.007], [2.007, 7.095, -2.007], [-2.007, 8.514, 0.0], [0.0, 9.934, 0.0], [-2.007, 2.838, 0.0], [0.0, 4.257, 0.0], [0.0, 0.0, 2.007], [-2.007, 7.095, 2.007], [0.0, 5.676, 2.007], [2.007, 7.095, 2.007], [2.007, 2.838, 4.014], [0.0, 9.934, 4.014], [-2.007, 2.838, 4.014], [0.0, 4.257, 4.014], [0.0, 0.0, 6.021], [-2.007, 7.095, 6.021], [0.0, 5.676, 6.021], [2.007, 7.095, 6.021], [-0.001, 4.248, 8.004], [-0.001, 9.924, 8.005], [-2.008, 8.506, 8.052], [2.006, 8.506, 8.052], [-0.002, 5.689, 9.98], [-0.002, 11.362, 9.982], [-2.01, 7.108, 10.085], [2.006, 7.108, 10.085], [-0.003, 4.231, 11.94], [-0.003, 9.904, 11.944], [-2.013, 8.475, 12.195], [2.006, 8.474, 12.195], [-0.006, 5.693, 13.884], [-0.006, 11.383, 13.875], [1.999, 7.252, 14.382], [-2.01, 7.252, 14.382], [2.005, 4.396, 15.032], [-2.019, 4.396, 15.032], [-0.006, 2.689, 16.212], [-0.006, 8.354, 16.207], [-0.007, 5.513, 16.437], [-0.007, 11.202, 16.43], [-2.013, 6.889, 17.546], [1.999, 6.889, 17.546], [-2.016, 4.005, 17.807], [2.001, 4.005, 17.807], [-0.008, 8.331, 19.105], [-0.007, 2.666, 19.119], [-0.007, 11.214, 19.128], [-0.007, 5.519, 19.139], [1.997, 6.975, 20.472], [-2.026, 4.132, 20.617], [-2.012, 6.975, 20.473], [2.01, 4.132, 20.617], [-0.008, 5.51, 21.954], [-0.008, 11.165, 21.956], [-0.008, 8.343, 21.979], [-0.008, 2.687, 21.947]]}}, {"contact_face": "(100)", "contact_strains_percent": [6.2, 0.1], "area_angstrom2": 68.4, "formula": "Al40As33Au43Cu12", "electron_barrier_eV": 1.09, "hole_barrier_eV": 0.91, "interface_energy_J_per_m2": 0.59, "rough_electron_barriers_at_the_semiconductors_upper_and_lower_faces_from_the_field_in_its_middle_eV": [1.02, 1.16], "k_mesh": [6, 2, 1], "largest_force_eV_per_angstrom": 0.046, "relaxation_settled": true, "thickest_mixed_layer_angstrom": 3.9, "contact_atoms": 55, "contact_atoms_over_3.6_angstrom_from_the_semiconductors": 19, "structure_from_the_learned_potential": {"lattice_angstrom": [[0.0, 5.676, 0.0], [-12.041, 0.0, 0.0], [-3.812, -2.69, 37.642]], "species": ["Cu", "Al", "Cu", "Cu", "Cu", "Au", "Au", "Au", "Al", "Au", "Au", "Au", "Au", "Au", "Au", "Al", "Au", "Au", "Al", "Al", "As", "As", "As", "Al", "Al", "Al", "As", "Al", "As", "As", "Al", "As", "Al", "As", "Al", "As", "Al", "As", "Al", "As", "Al", "As", "Al", "As", "Al", "As", "Al", "As", "Al", "As", "Al", "As", "Al", "As", "Al", "As", "Al", "As", "Al", "As", "Al", "As", "Al", "As", "Al", "As", "Al", "As", "Al", "As", "Al", "As", "As", "As", "Al", "As", "Al", "Al", "As", "Al", "As", "Al", "As", "Al", "Au", "Al", "Al", "Al", "Au", "Au", "Au", "Au", "Au", "Al", "Au", "Au", "Au", "Au", "Au", "Cu", "Au", "Cu", "Cu", "Cu", "Au", "Au", "Au", "Au", "Au", "Au", "Au", "Au", "Cu", "Au", "Cu", "Au", "Cu", "Au", "Cu", "Au", "Au", "Au", "Au", "Au", "Au", "Au", "Au", "Au"], "cartesian_positions_angstrom": [[-3.72, 0.364, -15.25], [-3.827, 3.384, -15.235], [-10.194, 0.653, -14.63], [-7.452, 3.451, -14.565], [-1.075, 0.705, -14.825], [-10.159, 3.526, -14.424], [-1.3, 3.443, -14.573], [-7.385, 0.82, -14.149], [-11.794, 2.116, -13.005], [-5.386, 4.573, -13.396], [-4.643, 1.761, -13.347], [-2.67, 5.47, -12.905], [-11.739, 5.274, -12.734], [-9.327, 1.714, -12.345], [-8.457, 4.532, -12.271], [-6.792, 2.649, -12.133], [-1.229, 3.421, -11.463], [-4.036, 3.526, -11.248], [-3.979, 0.087, -10.202], [-12.083, 5.587, -10.169], [-6.074, 1.414, -10.062], [-1.967, 1.504, -10.004], [-10.06, 1.33, -9.951], [-8.073, 5.578, -10.043], [-5.994, 2.838, -8.026], [-10.046, 2.856, -8.025], [-4.015, 4.311, -8.089], [-2.018, 2.874, -7.974], [-12.052, 4.27, -8.053], [-8.004, 4.213, -8.011], [0.0, 0.0, -6.021], [-2.007, 1.419, -6.021], [-8.028, 0.0, -6.021], [-10.034, 1.419, -6.021], [-4.014, 0.0, -6.021], [-6.021, 1.419, -6.021], [-10.034, 2.838, -4.014], [0.0, 4.257, -4.014], [-6.021, 2.838, -4.014], [-8.028, 4.257, -4.014], [-2.007, 2.838, -4.014], [-4.014, 4.257, -4.014], [-8.028, 0.0, -2.007], [-10.034, 1.419, -2.007], [-4.014, 0.0, -2.007], [-6.021, 1.419, -2.007], [0.0, 0.0, -2.007], [-2.007, 1.419, -2.007], [-6.021, 2.838, 0.0], [-8.028, 4.257, 0.0], [-2.007, 2.838, 0.0], [-4.014, 4.257, 0.0], [-10.034, 2.838, 0.0], [-12.041, 4.257, 0.0], [-4.014, 0.0, 2.007], [-6.021, 1.419, 2.007], [0.0, 0.0, 2.007], [-2.007, 1.419, 2.007], [-8.028, 0.0, 2.007], [-10.034, 1.419, 2.007], [-2.007, 2.838, 4.014], [-4.014, 4.257, 4.014], [-10.034, 2.838, 4.014], [0.0, 4.257, 4.014], [-6.021, 2.838, 4.014], [-8.028, 4.257, 4.014], [0.0, 0.0, 6.021], [-2.007, 1.419, 6.021], [-8.028, 0.0, 6.021], [-10.034, 1.419, 6.021], [-4.014, 0.0, 6.021], [-6.021, 1.419, 6.021], [-12.047, 4.27, 8.052], [-4.036, 4.232, 8.052], [-10.014, 2.934, 7.928], [-8.01, 4.316, 8.095], [-2.02, 2.859, 7.992], [-6.04, 2.822, 8.028], [-2.043, 1.342, 9.902], [-12.05, 5.658, 10.091], [-5.985, 1.355, 10.008], [-4.003, 5.542, 10.147], [-10.029, 1.55, 9.936], [-8.048, 5.65, 10.225], [-10.268, 5.42, 12.03], [-5.607, 2.787, 11.957], [-2.184, 2.433, 12.061], [-10.458, 2.966, 11.918], [-7.84, 3.992, 12.158], [-0.847, 4.571, 12.309], [-3.748, 4.475, 12.437], [-4.005, 1.46, 13.562], [-0.063, 1.662, 13.286], [-6.065, 5.12, 13.607], [-6.797, 1.796, 14.053], [-9.439, 2.542, 14.232], [-8.784, 5.48, 14.457], [-1.821, 5.923, 14.824], [-11.703, 3.974, 14.914], [-2.205, 3.233, 14.595], [-4.947, 3.654, 15.323], [-5.139, 0.585, 15.836], [-7.596, 3.653, 15.759], [-10.974, 0.773, 15.5], [-9.446, 5.002, 17.198], [-6.508, 4.963, 17.693], [-6.504, 2.101, 17.535], [-3.132, 2.04, 16.808], [-3.108, 4.897, 17.017], [-0.296, 5.134, 17.321], [-0.333, 2.295, 17.126], [-9.414, 2.191, 17.143], [-8.174, 3.529, 19.358], [-8.284, 0.743, 19.333], [-4.536, 0.685, 18.875], [-4.424, 3.467, 18.928], [-1.736, 3.653, 19.147], [-1.837, 0.875, 19.115], [-11.0, 0.828, 19.237], [-10.919, 3.595, 19.229], [-9.56, 4.946, 21.364], [-6.2, 4.907, 20.736], [-6.131, 2.071, 20.66], [-3.298, 2.215, 21.153], [-3.319, 5.042, 21.056], [-0.436, 5.077, 21.138], [-0.431, 2.269, 21.213], [-9.646, 2.135, 21.367]]}, "structure_relaxed_in_r2scan": {"lattice_angstrom": [[0.0, 5.676, 0.0], [-12.041, 0.0, 0.0], [-3.791, -2.751, 37.574]], "species": ["Cu", "Al", "Cu", "Cu", "Cu", "Au", "Au", "Au", "Al", "Au", "Au", "Au", "Au", "Au", "Au", "Al", "Au", "Au", "Al", "Al", "As", "As", "As", "Al", "Al", "Al", "As", "Al", "As", "As", "Al", "As", "Al", "As", "Al", "As", "Al", "As", "Al", "As", "Al", "As", "Al", "As", "Al", "As", "Al", "As", "Al", "As", "Al", "As", "Al", "As", "Al", "As", "Al", "As", "Al", "As", "Al", "As", "Al", "As", "Al", "As", "Al", "As", "Al", "As", "Al", "As", "As", "As", "Al", "As", "Al", "Al", "As", "Al", "As", "Al", "As", "Al", "Au", "Al", "Al", "Al", "Au", "Au", "Au", "Au", "Au", "Al", "Au", "Au", "Au", "Au", "Au", "Cu", "Au", "Cu", "Cu", "Cu", "Au", "Au", "Au", "Au", "Au", "Au", "Au", "Au", "Cu", "Au", "Cu", "Au", "Cu", "Au", "Cu", "Au", "Au", "Au", "Au", "Au", "Au", "Au", "Au", "Au"], "cartesian_positions_angstrom": [[-3.728, 0.459, -15.271], [-3.841, 3.407, -15.187], [-10.189, 0.689, -14.622], [-7.415, 3.468, -14.571], [-1.118, 0.733, -14.864], [-10.108, 3.55, -14.409], [-1.33, 3.482, -14.622], [-7.404, 0.824, -14.158], [-11.798, 2.14, -13.097], [-5.407, 4.601, -13.347], [-4.724, 1.76, -13.334], [-2.696, 5.481, -12.982], [-11.761, 5.271, -12.786], [-9.328, 1.694, -12.302], [-8.457, 4.525, -12.263], [-6.832, 2.609, -12.092], [-1.186, 3.427, -11.438], [-3.97, 3.537, -11.296], [-3.992, 0.068, -10.174], [-12.081, 5.595, -10.207], [-6.081, 1.398, -10.034], [-1.979, 1.489, -9.998], [-10.038, 1.278, -9.914], [-8.053, 5.548, -10.022], [-5.991, 2.828, -8.023], [-10.048, 2.848, -8.029], [-4.018, 4.311, -8.066], [-2.016, 2.874, -7.984], [-12.049, 4.277, -8.062], [-8.005, 4.194, -7.994], [0.0, 0.0, -6.021], [-2.007, 1.419, -6.021], [-8.028, 0.0, -6.021], [-10.034, 1.419, -6.021], [-4.014, 0.0, -6.021], [-6.021, 1.419, -6.021], [-10.034, 2.838, -4.014], [0.0, 4.257, -4.014], [-6.021, 2.838, -4.014], [-8.028, 4.257, -4.014], [-2.007, 2.838, -4.014], [-4.014, 4.257, -4.014], [-8.028, 0.0, -2.007], [-10.034, 1.419, -2.007], [-4.014, 0.0, -2.007], [-6.021, 1.419, -2.007], [0.0, 0.0, -2.007], [-2.007, 1.419, -2.007], [-6.021, 2.838, 0.0], [-8.028, 4.257, 0.0], [-2.007, 2.838, 0.0], [-4.014, 4.257, 0.0], [-10.034, 2.838, 0.0], [-12.041, 4.257, 0.0], [-4.014, 0.0, 2.007], [-6.021, 1.419, 2.007], [0.0, 0.0, 2.007], [-2.007, 1.419, 2.007], [-8.028, 0.0, 2.007], [-10.034, 1.419, 2.007], [-2.007, 2.838, 4.014], [-4.014, 4.257, 4.014], [-10.034, 2.838, 4.014], [0.0, 4.257, 4.014], [-6.021, 2.838, 4.014], [-8.028, 4.257, 4.014], [0.0, 0.0, 6.021], [-2.007, 1.419, 6.021], [-8.028, 0.0, 6.021], [-10.034, 1.419, 6.021], [-4.014, 0.0, 6.021], [-6.021, 1.419, 6.021], [-12.06, 4.28, 8.048], [-4.048, 4.242, 8.057], [-10.023, 2.944, 7.926], [-8.012, 4.319, 8.087], [-2.031, 2.864, 7.989], [-6.045, 2.812, 8.044], [-2.065, 1.354, 9.892], [-12.079, 5.677, 10.092], [-6.005, 1.355, 10.039], [-4.01, 5.558, 10.16], [-10.063, 1.551, 9.926], [-8.07, 5.648, 10.214], [-10.221, 5.399, 11.956], [-5.621, 2.792, 11.985], [-2.169, 2.426, 12.05], [-10.444, 2.955, 11.918], [-7.817, 4.025, 12.193], [-0.777, 4.544, 12.334], [-3.73, 4.479, 12.444], [-3.994, 1.479, 13.534], [-0.056, 1.645, 13.266], [-6.026, 5.102, 13.637], [-6.789, 1.76, 14.135], [-9.423, 2.538, 14.229], [-8.853, 5.471, 14.438], [-1.812, 5.936, 14.831], [-11.685, 3.961, 14.939], [-2.201, 3.246, 14.611], [-4.979, 3.633, 15.404], [-5.088, 0.563, 15.836], [-7.634, 3.662, 15.779], [-11.012, 0.79, 15.505], [-9.448, 5.014, 17.178], [-6.514, 4.948, 17.688], [-6.49, 2.08, 17.503], [-3.098, 2.028, 16.818], [-3.074, 4.876, 17.001], [-0.29, 5.135, 17.338], [-0.314, 2.302, 17.169], [-9.438, 2.195, 17.136], [-8.157, 3.514, 19.328], [-8.283, 0.77, 19.284], [-4.526, 0.666, 18.864], [-4.404, 3.449, 18.899], [-1.735, 3.643, 19.145], [-1.848, 0.866, 19.115], [-11.008, 0.825, 19.236], [-10.896, 3.598, 19.22], [-9.534, 4.938, 21.297], [-6.178, 4.918, 20.661], [-6.14, 2.065, 20.604], [-3.291, 2.19, 21.121], [-3.3, 5.018, 21.041], [-0.428, 5.051, 21.107], [-0.414, 2.247, 21.171], [-9.624, 2.12, 21.353]]}}, {"contact_face": "(110)", "contact_strains_percent": [0.1, 0.1], "area_angstrom2": 68.4, "formula": "Al40As38Au43Cu12", "electron_barrier_eV": 1.13, "hole_barrier_eV": 0.86, "interface_energy_J_per_m2": 0.74, "k_mesh": [4, 4, 1], "largest_force_eV_per_angstrom": 0.038, "relaxation_settled": true, "thickest_mixed_layer_angstrom": 0.2, "contact_atoms": 55, "contact_atoms_over_3.6_angstrom_from_the_semiconductors": 37, "structure_from_the_learned_potential": {"lattice_angstrom": [[4.014, 5.676, 0.0], [-8.028, 5.676, 0.0], [-2.959, -1.156, 39.624]], "species": ["Au", "Au", "Au", "Au", "Au", "Au", "Cu", "Au", "Cu", "Cu", "Au", "Au", "Au", "Au", "Au", "Au", "Au", "Au", "Al", "Al", "Al", "As", "As", "Al", "As", "As", "As", "As", "Al", "Al", "Al", "Al", "Al", "Al", "As", "As", "As", "Al", "As", "Al", "As", "Al", "As", "Al", "As", "Al", "As", "Al", "As", "Al", "As", "Al", "As", "Al", "As", "Al", "As", "Al", "As", "Al", "As", "Al", "As", "Al", "As", "Al", "As", "Al", "As", "Al", "As", "Al", "As", "Al", "As", "Al", "As", "Al", "As", "As", "As", "As", "Al", "Al", "Al", "Al", "Al", "As", "Al", "As", "As", "As", "As", "Al", "Al", "Au", "Al", "Au", "Au", "Au", "Au", "Au", "Au", "Au", "Au", "Cu", "Cu", "Cu", "Au", "Au", "Au", "Au", "Au", "Au", "Au", "Cu", "Cu", "Cu", "Au", "Au", "Au", "Au", "Au", "Au", "Au", "Au", "Au", "Cu", "Cu", "Cu", "Au", "Au", "Au"], "cartesian_positions_angstrom": [[-0.004, 3.124, -17.252], [-5.295, 9.682, -17.187], [-2.673, 2.184, -17.165], [-1.325, 6.883, -17.123], [-3.969, 5.898, -17.056], [-6.578, 4.895, -17.008], [0.722, 5.41, -15.949], [-0.559, 0.73, -15.933], [-4.591, 3.566, -15.757], [-5.942, 7.343, -15.698], [-3.423, 8.317, -15.634], [-1.93, 4.54, -15.619], [0.109, 3.014, -14.377], [1.429, 7.691, -14.332], [2.638, 4.294, -14.306], [-1.423, 7.114, -14.251], [-4.116, 5.863, -14.197], [-6.896, 6.172, -13.525], [0.409, 5.57, -13.51], [-6.089, 8.295, -12.26], [-1.883, 8.448, -12.197], [-4.036, 4.405, -12.134], [-3.956, 9.829, -12.134], [-2.089, 2.912, -12.061], [0.017, 4.121, -11.639], [-6.014, 7.053, -10.085], [2.002, 7.09, -10.074], [-2.006, 7.138, -10.066], [-4.029, 11.31, -10.112], [-3.996, 5.684, -10.048], [-0.018, 5.75, -9.844], [-6.009, 8.488, -8.063], [-2.012, 8.532, -8.039], [-2.005, 2.825, -8.037], [-4.025, 9.942, -8.051], [-4.001, 4.258, -8.039], [0.007, 4.223, -7.957], [-4.014, 5.676, -6.021], [-2.007, 7.095, -6.021], [-8.028, 5.676, -6.021], [-6.021, 7.095, -6.021], [0.0, 5.676, -6.021], [-2.007, 1.419, -6.021], [-2.007, 8.514, -4.014], [-4.014, 4.257, -4.014], [-6.021, 8.514, -4.014], [-4.014, 9.934, -4.014], [-2.007, 2.838, -4.014], [0.0, 4.257, -4.014], [-4.014, 5.676, -2.007], [-2.007, 7.095, -2.007], [0.0, 0.0, -2.007], [-6.021, 7.095, -2.007], [0.0, 5.676, -2.007], [-2.007, 1.419, -2.007], [-2.007, 8.514, 0.0], [-4.014, 4.257, 0.0], [-6.021, 8.514, 0.0], [-4.014, 9.934, 0.0], [-2.007, 2.838, 0.0], [0.0, 4.257, 0.0], [-4.014, 5.676, 2.007], [-2.007, 7.095, 2.007], [-8.028, 5.676, 2.007], [-6.021, 7.095, 2.007], [0.0, 5.676, 2.007], [-2.007, 1.419, 2.007], [-2.007, 8.514, 4.014], [-4.014, 4.257, 4.014], [2.007, 2.838, 4.014], [-4.014, 9.934, 4.014], [-2.007, 2.838, 4.014], [0.0, 4.257, 4.014], [-4.014, 5.676, 6.021], [-2.007, 7.095, 6.021], [-8.028, 5.676, 6.021], [-6.021, 7.095, 6.021], [0.0, 5.676, 6.021], [-2.007, 1.419, 6.021], [-4.005, 4.24, 7.987], [-4.04, 9.907, 7.999], [0.018, 4.286, 8.081], [-2.013, 8.537, 7.993], [-1.979, 2.845, 8.018], [-6.046, 8.496, 8.085], [-4.024, 5.684, 9.952], [-4.052, 11.272, 10.028], [-2.03, 7.111, 9.964], [-0.014, 5.747, 10.096], [2.058, 7.134, 10.054], [-6.071, 7.032, 10.123], [-4.071, 9.669, 11.921], [-3.964, 4.275, 11.948], [-1.77, 3.103, 11.918], [-1.93, 8.426, 12.049], [-0.08, 4.952, 12.417], [-6.016, 7.434, 12.592], [-6.961, 5.293, 13.782], [-4.236, 5.929, 13.821], [1.085, 7.372, 13.828], [-0.196, 2.547, 13.844], [2.301, 3.913, 13.879], [-1.571, 6.837, 13.915], [-2.242, 4.259, 15.199], [-3.547, 8.197, 15.315], [0.353, 5.16, 15.323], [-0.913, 9.07, 15.346], [-6.17, 7.209, 15.397], [2.987, 6.137, 15.488], [-2.888, 10.495, 16.7], [-4.225, 5.706, 16.699], [1.029, 7.666, 16.737], [-0.266, 2.868, 16.752], [-1.586, 6.612, 16.745], [2.434, 3.779, 16.786], [-2.254, 4.302, 18.146], [-3.597, 8.092, 18.18], [3.095, 6.172, 18.238], [0.426, 5.235, 18.186], [-0.951, 9.04, 18.172], [-6.261, 7.12, 18.21], [1.097, 7.606, 19.571], [-0.244, 2.848, 19.61], [-4.263, 5.72, 19.593], [-1.595, 6.694, 19.597], [2.416, 3.818, 19.652], [-2.924, 10.445, 19.643], [-0.932, 9.064, 21.031], [-6.272, 7.11, 21.074], [0.412, 5.24, 20.977], [-2.249, 4.318, 20.966], [-3.611, 8.08, 21.029], [3.091, 6.144, 21.085]]}, "structure_relaxed_in_r2scan": {"lattice_angstrom": [[4.014, 5.676, 0.0], [-8.028, 5.676, 0.0], [-2.97, -1.139, 39.555]], "species": ["Au", "Au", "Au", "Au", "Au", "Au", "Cu", "Au", "Cu", "Cu", "Au", "Au", "Au", "Au", "Au", "Au", "Au", "Au", "Al", "Al", "Al", "As", "As", "Al", "As", "As", "As", "As", "Al", "Al", "Al", "Al", "Al", "Al", "As", "As", "As", "Al", "As", "Al", "As", "Al", "As", "Al", "As", "Al", "As", "Al", "As", "Al", "As", "Al", "As", "Al", "As", "Al", "As", "Al", "As", "Al", "As", "Al", "As", "Al", "As", "Al", "As", "Al", "As", "Al", "As", "Al", "As", "Al", "As", "Al", "As", "Al", "As", "As", "As", "As", "Al", "Al", "Al", "Al", "Al", "As", "Al", "As", "As", "As", "As", "Al", "Al", "Au", "Al", "Au", "Au", "Au", "Au", "Au", "Au", "Au", "Au", "Cu", "Cu", "Cu", "Au", "Au", "Au", "Au", "Au", "Au", "Au", "Cu", "Cu", "Cu", "Au", "Au", "Au", "Au", "Au", "Au", "Au", "Au", "Au", "Cu", "Cu", "Cu", "Au", "Au", "Au"], "cartesian_positions_angstrom": [[-0.002, 3.119, -17.231], [-5.292, 9.685, -17.168], [-2.659, 2.174, -17.15], [-1.303, 6.87, -17.115], [-3.935, 5.874, -17.051], [-6.544, 4.866, -16.976], [0.732, 5.407, -15.971], [-0.524, 0.704, -15.925], [-4.562, 3.541, -15.727], [-5.927, 7.312, -15.696], [-3.431, 8.301, -15.639], [-1.908, 4.523, -15.591], [0.144, 2.995, -14.386], [1.478, 7.651, -14.338], [2.63, 4.286, -14.298], [-1.459, 7.106, -14.24], [-4.123, 5.823, -14.194], [-6.885, 6.214, -13.466], [0.369, 5.567, -13.541], [-6.093, 8.331, -12.214], [-1.906, 8.452, -12.214], [-4.064, 4.405, -12.112], [-3.964, 9.841, -12.13], [-2.119, 2.896, -12.084], [-0.014, 4.118, -11.667], [-6.033, 7.061, -10.059], [1.996, 7.103, -10.072], [-2.01, 7.143, -10.073], [-4.042, 11.314, -10.106], [-4.006, 5.702, -10.044], [-0.022, 5.754, -9.854], [-6.013, 8.5, -8.05], [-2.011, 8.529, -8.043], [-2.011, 2.829, -8.038], [-4.024, 9.943, -8.052], [-4.004, 4.263, -8.041], [0.003, 4.23, -7.965], [-4.014, 5.676, -6.021], [-2.007, 7.095, -6.021], [-8.028, 5.676, -6.021], [-6.021, 7.095, -6.021], [0.0, 5.676, -6.021], [-2.007, 1.419, -6.021], [-2.007, 8.514, -4.014], [-4.014, 4.257, -4.014], [-6.021, 8.514, -4.014], [-4.014, 9.934, -4.014], [-2.007, 2.838, -4.014], [0.0, 4.257, -4.014], [-4.014, 5.676, -2.007], [-2.007, 7.095, -2.007], [0.0, 0.0, -2.007], [-6.021, 7.095, -2.007], [0.0, 5.676, -2.007], [-2.007, 1.419, -2.007], [-2.007, 8.514, 0.0], [-4.014, 4.257, 0.0], [-6.021, 8.514, 0.0], [-4.014, 9.934, 0.0], [-2.007, 2.838, 0.0], [0.0, 4.257, 0.0], [-4.014, 5.676, 2.007], [-2.007, 7.095, 2.007], [-8.028, 5.676, 2.007], [-6.021, 7.095, 2.007], [0.0, 5.676, 2.007], [-2.007, 1.419, 2.007], [-2.007, 8.514, 4.014], [-4.014, 4.257, 4.014], [2.007, 2.838, 4.014], [-4.014, 9.934, 4.014], [-2.007, 2.838, 4.014], [0.0, 4.257, 4.014], [-4.014, 5.676, 6.021], [-2.007, 7.095, 6.021], [-8.028, 5.676, 6.021], [-6.021, 7.095, 6.021], [0.0, 5.676, 6.021], [-2.007, 1.419, 6.021], [-4.0, 4.238, 7.994], [-4.04, 9.916, 8.011], [0.013, 4.283, 8.076], [-2.015, 8.539, 7.995], [-1.977, 2.834, 8.026], [-6.045, 8.496, 8.082], [-4.026, 5.686, 9.961], [-4.051, 11.28, 10.043], [-2.031, 7.112, 9.955], [-0.036, 5.724, 10.112], [2.045, 7.126, 10.066], [-6.071, 7.036, 10.117], [-4.056, 9.663, 11.942], [-3.944, 4.258, 11.956], [-1.748, 3.079, 11.922], [-1.916, 8.426, 12.034], [-0.067, 4.93, 12.432], [-5.996, 7.452, 12.583], [-6.988, 5.34, 13.781], [-4.236, 5.917, 13.816], [1.121, 7.354, 13.805], [-0.166, 2.518, 13.864], [2.295, 3.923, 13.904], [-1.55, 6.835, 13.904], [-2.24, 4.25, 15.194], [-3.53, 8.189, 15.316], [0.358, 5.162, 15.342], [-0.922, 9.083, 15.33], [-6.13, 7.218, 15.387], [2.959, 6.125, 15.532], [-2.894, 10.494, 16.694], [-4.233, 5.703, 16.69], [1.007, 7.673, 16.723], [-0.272, 2.862, 16.749], [-1.586, 6.594, 16.728], [2.444, 3.762, 16.797], [-2.266, 4.3, 18.107], [-3.594, 8.091, 18.163], [3.108, 6.174, 18.232], [0.426, 5.231, 18.17], [-0.963, 9.05, 18.158], [-6.263, 7.128, 18.201], [1.094, 7.603, 19.544], [-0.242, 2.843, 19.579], [-4.268, 5.737, 19.564], [-1.596, 6.705, 19.556], [2.403, 3.849, 19.64], [-2.926, 10.458, 19.631], [-0.932, 9.081, 21.013], [-6.277, 7.111, 21.061], [0.405, 5.263, 20.946], [-2.242, 4.327, 20.899], [-3.617, 8.086, 20.983], [3.095, 6.156, 21.062]]}}], "notes_on_the_results": {"notes": ["in 1 of its 3 cells the two crystals have mixed, so the interface isn't abrupt: the barrier there is that of the mixed layer found, and not of the contact's own crystal and face, and the interface energy includes the heat of that reaction, as far as this thin cell and short search let it go", "the search could add or remove atoms at the chemical potentials given, as if from a reservoir, and the interface energy includes what that gained; had the two crystals been their only source, with pure elements left over, the same cells would give 0.95 J/m², or less if those elements reacted in turn"]}, "run_times": ["structure search with the learned potential PET-MAD, 3 runs (93 to 133 atoms): 600 to 857 s each on 16 vCPUs (AMD EPYC).", "r²SCAN relaxation in our DFT code, 3 runs (93 to 133 atoms): 106 to 356 s each on 16 vCPUs (AMD EPYC, Intel Xeon).", "r²SCAN single point in our DFT code (93 atoms): 242 s on 16 vCPUs (AMD EPYC).", "r²SCAN single point in our DFT code, 2 runs (128 to 133 atoms): 179 to 501 s each on 16 vCPUs (AMD EPYC, Intel Xeon)."]}